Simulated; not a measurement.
{"formula": "U2W3Si4", "space_group": "P2_1/c", "property": "magnetic ground state among collinear orders", "method": {"name": "r²SCAN", "program": "dft", "known_error": "On compounds of Ce, Yb and the actinides in our tests, it told rightly whether a magnet has a net moment or is an antiferromagnet in 29 of 41, and gave moments to 30 of 43 that have no magnetic order."}, "notes": ["The moments are spins alone, and a site's is that within a sphere whose radius is about 0.4 of its atom's shortest bond.", "A label such as W1 counts that element's sites, in the structure's order.", "The values with spin–orbit coupling rest on a further run, with no atom moved and the spins started along c. All the others leave it out.", "The polarisation is averaged over about 0.1 eV.", "A partly filled 5f shell has several states in r²SCAN, and a calculation can end in one that is up to 0.1 eV per atom above the lowest, with another gap and another ranking of the magnetic orders. In our tests, r²SCAN's volumes for metals with moments on uranium ran from 4% too small to 7% too large.", "The moments on uranium are the spins alone, without the orbital moment, which opposes the spin and is usually as large or larger. The real moments on uranium, and their order, may be quite different, and in many such metals they vanish.", "DFT can miss strong correlation in the 5f bands of uranium, so the real states at the Fermi level may be quite different.", "r²SCAN can give a metal moments that are too large, or that the real one lacks, and can choose the wrong order."], "caution": "Some of these results are doubtful; see the notes after them.", "values": {"magnetic_order": "ferromagnetic", "kind_of_order_is_decided_in_this_method": true, "net_moment_μB_per_formula_unit": 4.45, "magnetisation_T": 0.34, "site_moments_μB": {"U": 1.92, "W1": -0.19, "W2": -0.07}, "spin_polarisation_at_fermi_level_percent": 28, "with_spin_orbit": {"sizes_of_spin_moments_μB": {"U": 1.7, "W": {"from": 0.06, "to": 0.16}}, "net_spin_moment_μB_per_formula_unit": 4.0}, "without_it_on_the_same_k_points": {"sizes_of_spin_moments_μB": {"U": 1.92, "W": {"from": 0.07, "to": 0.19}}, "net_spin_moment_μB_per_formula_unit": 4.43}, "list_of_orders": [{"order": "parallel spins", "energy_meV_per_magnetic_atom": 0}, {"order": "spins opposed in none of the U–U pairs at 3.34 Å, none at 3.56 Å and all at 5.15 Å", "energy_meV_per_magnetic_atom": 7.8}, {"order": "spins opposed in none of the U–U pairs at 3.34 Å, half at 3.56 Å and half at 5.15 Å", "energy_meV_per_magnetic_atom": 27}, {"order": "spins opposed in none of the U–U pairs at 3.34 Å, all at 3.56 Å and all at 5.15 Å", "energy_meV_per_magnetic_atom": 35}, {"order": "spins opposed in all of the U–U pairs at 3.34 Å, none at 3.56 Å and all at 5.15 Å", "energy_meV_per_magnetic_atom": 54}]}, "structure": {"cell": {"a": 6.877, "b": 6.907, "c": 6.733, "beta": 109.44}, "sites": [["U", "4e", 0.3121, 0.1656, 0.4418], ["W", "2a", 0, 0, 0], ["W", "4e", 0.2547, 0.6633, 0.2469], ["Si", "4e", 0.0024, 0.633, 0.869], ["Si", "4e", 0.4094, 0.5434, 0.6291]], "relaxed_in": "r²SCAN", "starting_structure": "a calculated one from the Materials Project"}, "ground_state": {"method": "r²SCAN", "program": "dft", "energy_above_hull_meV_per_atom": 0}, "notes_on_the_results": {"notes": ["By their coarse meshes of k-points, the list's energies can be several meV off.", "This is the lowest state found from 14 collinear starts. The list's distances and energies, per U, are from rougher runs with fewer k-points, on the structure relaxed from parallel spins. With the two compared states relaxed and with the full k-points, the best other state lies 8.0 meV per U higher. The list leaves out further states, from +36 up."]}}